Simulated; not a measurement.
{"formula": "LaRhIrAl5", "space_group": "Imm2", "property": "orbital make-up of the electronic states", "method": {"name": "r²SCAN, with Löwdin's projections of the states", "program": "our DFT code", "known_error": "In our tests on 61 crystals, our DFT code and VASP agreed within 0.05 eV on a centre and 1 point on a share nine times in ten, but another choice of orbitals often changes a share by 10 to 60% of itself, and typically moves a centre by 0.1 eV, or by 0.3 for an early metal's d and 0.7 for a metal's p."}, "notes": ["Our DFT code projects the states on free atoms' orbitals, made orthogonal by Löwdin's method, and our own script averages over energy, so counts and shares are approximate.", "A shell's centre is the mean energy of the middle 80% of its filled states, over all its element's atoms, and its marks are the means around their 10% and 90% points. Its count includes its share of the bonds, so a formally empty shell has one too.", "Energies are from the Fermi level, and states are counted down to −12 eV, or −17 for La 5d and Al 3p. A shell may have gaps between its marks, so its centre is a mean and needn't be a level. Weight in a distant band can pull a mark far out, and the centre too.", "Densities of states are of both spins, and are converged to about 5%, except beside narrow peaks and in dips. Those at the Fermi level are averaged over about 0.1 eV, so beside a steep edge they take in its tail.", "The rest of the states lies in shells that aren't named, such as most elements' outer s, or in no orbital, as between the atoms. Most metals' empty p shells aren't projected on, so their neighbours' counts and shares take in part of that weight.", "The d shell of La is wide enough to take in part of the neighbours' states, so its weight in the filled states and at the Fermi level can be too high.", "The f shell of La is empty in the free atom, so its count is mixed in from other states, and its weight in the filled states and at the Fermi level depends much on the projection.", "These states are calculated without spin–orbit coupling, which would split Ir 5d."], "values": {"filled_shells": {"La 5d": {"electrons_per_atom": 2.1, "centre_eV": -2.32, "lower_mark_eV": -5.9, "upper_mark_eV": -0.4}, "La 4f": {"electrons_per_atom": 0.2, "centre_eV": -1.54, "lower_mark_eV": -4.3, "upper_mark_eV": -0.2}, "Rh 4d": {"electrons_per_atom": 8.5, "centre_eV": -3.05, "lower_mark_eV": -4.7, "upper_mark_eV": -1.3}, "Ir 5d": {"electrons_per_atom": 8.2, "centre_eV": -3.26, "lower_mark_eV": -5.1, "upper_mark_eV": -1.3}, "Al 3p": {"electrons_per_atom": 2.1, "centre_eV": -3.44, "lower_mark_eV": -7.3, "upper_mark_eV": -0.6}}, "states_at_the_fermi_level_per_eV_per_atom": 0.42, "mean_states_per_eV_per_atom_in_ranges_from_the_fermi_level": {"−1.5 to 0 eV": 0.52, "−0.3 to 0 eV": 0.43, "0 to 0.3 eV": 0.37, "0 to 1.5 eV": 0.33}, "shares_at_the_fermi_level_percent": {"Al 3p": 45, "La 5d": 15, "Ir 5d": 13, "Rh 4d": 12, "La 4f": 3, "the rest": 12}, "states_at_the_fermi_level_per_eV_per_atom_of_its_element": {"La 5d": 0.51, "La 4f": 0.11, "Rh 4d": 0.39, "Ir 5d": 0.42, "Al 3p": 0.3}}, "structure": {"cell": {"a": 4.095, "b": 7.256, "c": 9.908}, "sites": [["La", "2a", 0, 0, 0], ["Rh", "2b", 0, 0.5, 0.237], ["Ir", "2b", 0, 0.5, 0.7603], ["Al", "2b", 0, 0.5, 0.0001], ["Al", "4d", 0, 0.1882, 0.3383], ["Al", "4d", 0, 0.1877, 0.6573]], "relaxed_in": "r²SCAN", "starting_structure": "a calculated one from the Open Quantum Materials Database"}, "ground_state": {"method": "r²SCAN", "program": "our DFT code", "energy_above_hull_meV_per_atom": 59, "magnetic_order": "none"}, "notes_on_the_results": {"notes": ["Within 1.5 eV of the Fermi level the density of states, per eV and atom and averaged over about 0.1 eV, is highest (0.62) at −0.85 eV. Within 1.5 eV of the Fermi level it is lowest (0.28) at +1.45 eV."]}, "run_times": {"this_property": ["Our DFT code, r²SCAN single point with density of states (8 atoms, 10×10×10 k-mesh, 18×18×18 k-mesh for the density of states): 68 s on 16 vCPUs (AMD EPYC)."]}}